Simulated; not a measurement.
{"formula": "Sr5V3O12F", "space_group": "P6_3/m", "property": "point defect", "of": {"defect": "Si on V's site"}, "method": {"name": "r²SCAN supercell at one k-point, searched from several starting structures in PBEsol, corrected for its size, and set against HSE06's band edges", "program": "VASP 6.6.1, with our DFT code for the band edges and the permittivity, and pydefect 0.10.1 for the correction", "known_error": "Twenty-four acceptors' levels were 0.26 eV from measured ones on average, and mostly too deep; formation energies were 0.5 eV off for Schottky and Frenkel pairs, nearly all in halides, and a like calculation of neutral oxygen vacancies was 0.8 eV off."}, "notes": ["Charges from +1 to −1 were calculated, in a supercell of 84 atoms whose images lie 10.0 Å apart. There, at one mean-value k-point, away from Γ, VASP relaxed eight defect structures with PBEsol, and then, with r²SCAN, the best at each charge that the defect held. A relaxation stops, often at its first step in the second functional, once it is predicted to gain under 4 meV more in the first or 8 meV in the second, and that gain is counted. One that runs out of steps may have up to 50 meV left. The size correction (after Kumagai and Oba) uses a static permittivity of 8.3 to 10.6 by axis.", "Only the nearest neighbours are listed, so longer bonds may be left out.", "The remaining notes are on the crystal's structure and ground state.", "In our tests on thirteen oxides of pentavalent V, the gap in r²SCAN was from 13% narrower than the measured one to 30% wider, and more often wider."], "caution": "Some of these results are doubtful; see the notes after them.", "structure": {"cell": {"a": 10.008, "c": 7.43}, "sites": [["Sr", "4f", "1/3", "2/3", 0.0011], ["Sr", "6h", 0.0097, 0.2494, 0.25], ["V", "6h", 0.3991, 0.3678, 0.25], ["O", "6h", 0.1656, 0.6825, 0.25], ["O", "6h", 0.5297, 0.1268, 0.25], ["O", "12i", 0.0918, 0.3411, 0.5675], ["F", "2a", 0, 0, 0.25]], "relaxed_in": "r²SCAN", "starting_structure": "a calculated one from the Materials Project"}, "values": {"stable_charges": null, "transition_levels": null}, "ground_state": {"method": "r²SCAN", "program": "our DFT code", "energy_above_hull_meV_per_atom": 0, "magnetic_order": "none"}, "notes_on_the_results": {"notes": ["The band edges are HSE06's, by our DFT code, 5.7 eV apart. Aligned by the mean electrostatic potential, HSE06's valence-band top lies 0.70 eV below r²SCAN's, and its conduction-band bottom 0.58 eV above r²SCAN's, whose gap is 4.38 eV with the supercell's settings. Unless it is said below, a deep level stays put while those edges move, so its depth changes by that edge's shift.", "The defect's levels aren't settled, since at a charge of +1 a run didn't finish or didn't settle.", "The study goes on without counting those runs of the defect, so none of the numbers below is settled. As the Fermi level rises through the gap, the defect's charge goes from 0 to −1. (0/−1) lies 2.18 eV above the valence-band top and 3.48 eV below the conduction-band bottom: its hole traps itself on a single O (one with 1 Si and 3 Sr neighbours). That comes from the closed shell's own orbital, counted from the band edge, which avoids the self-interaction that spreads such a carrier. This level moves with that edge, so HSE06's shift is no part of its depth. A missing state could only deepen the acceptor level.", "At a charge of −1, it has 4 O at 1.64 Å, where V had 4 O at 1.71 Å. At a charge of 0 the defect has the trapped hole. 65% of its orbital is on one O, with 25% on another O nearby. The first O's bond to Si, of 1.64 Å, lengthens by 0.03 Å, and its 3 bonds to Sr, of 2.45 to 2.81 Å, lengthen by between 0.13 and 0.46 Å. The O moves 0.31 Å relative to those neighbours.", "Formation energy, not settled: 0.12 eV with the Fermi level in mid-gap (0.77 eV at the valence-band top and −2.71 eV at the conduction-band bottom), under the conditions of growth that favour the defect most, with chemical potentials, counted from the elements at 0 K, of −7.43 eV for Si and −7.64 eV for V, in equilibrium with O₂ gas at 1000 K and 1 bar, solid Sr₂SiO₄ from the Materials Project, solid SrSiO₃ from the Materials Project and solid Sr₄Si₂O₇F₂ (structure by analogy). Where the energy is below zero, the defect would form until it had moved the Fermi level.", "At a charge of 0 the defect can capture an electron from the conduction-band bottom, which frees 3.48 eV. Its luminescence isn't settled, since its levels aren't, so these numbers are only for information. The atoms then move, by 3.8 amu^½ Å in mass-weighted distance, and give 1.22 eV to phonons, so the emission peaks at 2.26 eV. Of that relaxation, 0.32 eV is the correction for the cell's size, mostly for the ions' polarisation beyond it. The motion and its forces are only those within the cell. By the forces that set off that motion, the phonons' mean energy is 61 meV, and so the Huang–Rhys factor is 20. That makes the band 0.64 eV wide at half its height in the cold, and 0.71 eV at 300 K. The two states' parabolas cross 1.1 eV up, which is the classical barrier to capture without light. Any error in HSE06's gap passes into these energies.", "At a charge of +1 at least one starting structure didn't settle, or rearranged the whole cell, and is left out."]}, "run_times": {"this_property": ["Our DFT code, r²SCAN single point (42 atoms, 3×3×3 k-mesh): 19 s on 4 vCPUs (AMD EPYC).", "Our DFT code, HSE06 single point with band energies (42 atoms, 12 k-points, bands at 6 k-points): 4.7 min on 16 vCPUs (AMD EPYC).", "Our DFT code, r²SCAN single point with band energies (42 atoms, 36 k-points, bands at 4 k-points): 13 s on 16 vCPUs (AMD EPYC).", "Our DFT code, r²SCAN DFPT Γ-point phonons, permittivity and Born charges with their ground state (42 atoms, 3×3×3 k-mesh, further k-points of its own for the field's response): 3.0 min on 16 vCPUs (AMD EPYC).", "pydefect, finite-size charge corrections, 14 runs: 2 to 3 s each on 4 vCPUs (AMD EPYC), summing to 35 s.", "Its runs, timed or not, include those on the perfect crystal, and any on an element, but not those behind its hull of competing phases."]}}